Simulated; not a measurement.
{"formula": "PbSn4S8", "space_group": "R-3m", "property": "relaxed structure and formation energy", "method": {"name": "r²SCAN+rVV10", "program": "dft"}, "notes": ["A learned potential took the relaxation's first steps, and DFT finished it. No distortion of lower symmetry was looked for, except any that an order of spins or orbitals brings, so the crystal may be unstable against one.", "The values with spin–orbit coupling rest on a further run, with no atom moved. All the others leave it out. In our tests on four compounds of Pb, formation energies lay 0.12 eV per atom below measured enthalpies on average without the coupling, and 0.03 below with it.", "The hull is built from a list of measured and predicted phases of these elements, in the same method. Most of those were relaxed by a learned potential and then loosely by DFT, which in a few left the potential's cell as it was.", "Without spin–orbit coupling, which lowers free atoms of Tl, Pb, Bi and Po, the cohesive energy is too high.", "The states at the Fermi level are averaged over about 0.1 eV.", "A label such as Sn1 counts that element's sites, in the structure's order.", "The formation energy is relative to fcc Pb, grey Sn and orthorhombic S₈.", "Our list of phases has no other structure of this formula, so none was compared."], "structure": {"cell": {"a": 7.523, "c": 21.133}, "sites": [["Pb", "3a", 0, 0, 0], ["Sn", "3b", 0, 0, 0.5], ["Sn", "9d", 0.5, 0, 0.5], ["S", "6c", 0, 0, 0.235], ["S", "18h", 0.1612, 0.8388, 0.0957]], "relaxed_in": "r²SCAN+rVV10", "before_relaxation": {"source": "a calculated one from the Alexandria database", "space_group": "R-3m", "cell": {"a": 7.624, "c": 21.669}, "sites": [["Pb", "3a", 0, 0, 0], ["Sn", "3b", 0, 0, 0.5], ["Sn", "9d", 0.5, 0, 0.5], ["S", "6c", 0, 0, 0.2335], ["S", "18h", 0.1588, 0.8412, 0.0969]]}}, "values": {"formation_energy_eV_per_atom": -0.468, "energy_above_hull_meV_per_atom": 83, "cohesive_energy_eV_per_atom": 3.67, "band_gap_eV": 0.0, "states_at_fermi_level_per_eV_per_atom": 0.31, "unenhanced_sommerfeld_coefficient_mJ_per_K2_per_mol_of_atoms": 0.74, "density_g_per_cm3": 4.51, "volume_Å3_per_atom": 26.56, "magnetic_order": "none", "formation_energy_with_spin_orbit_eV_per_atom": -0.447, "band_gap_with_spin_orbit_eV": 0.0, "states_at_fermi_level_with_spin_orbit_per_eV_per_atom": 0.29, "dimensions_of_bonding": 3, "is_polar": false, "nearest_neighbours_Å": {"Sn–S": 2.61, "Pb–S": 2.92}, "neighbours": {"Pb": "6 S at 2.92 Å [PbS₆ octahedron, angles 77 to 103°]", "Sn1": "6 S at 2.70 Å [SnS₆ octahedron]", "Sn2": "6 S at 2.61 Å [SnS₆ octahedron]", "S1": "3 Sn at 2.61 Å", "S2": "3 Sn (2 at 2.61 and 1 at 2.70 Å) and 1 Pb at 2.92 Å"}, "shortest_distances_of_other_pairs_Å": {"Sn–Sn": 3.76}, "lowest_mixture_of_other_formulas": [{"formula": "Sn2S3", "space_group": "Pnma", "share_of_atoms": 0.385, "formation_energy_eV_per_atom": -0.523, "structure_is_from": "the Materials Project"}, {"formula": "PbSnS3", "space_group": "Pnma", "share_of_atoms": 0.385, "formation_energy_eV_per_atom": -0.599, "structure_is_from": "the Materials Project"}, {"formula": "SnS2", "space_group": "P-3m1", "share_of_atoms": 0.231, "formation_energy_eV_per_atom": -0.521, "structure_is_from": "the Materials Project"}], "energy_above_that_mixture_meV_per_atom": 83}, "notes_on_the_results": {"notes": ["Through its 6 S, Pb shares edges with 6 Sn, and corners with 6 Sn. Through its 6 S, Sn1 shares edges with 6 Sn, and corners with 6 Pb. Through its 6 S, Sn2 shares edges with 2 Pb and 6 Sn.", "No moments survive from a start with parallel spins."], "on_the_method": {"known_error": "On compounds with a large volume per atom in our tests, it missed measured formation enthalpies by 0.06 eV per atom and volumes by 1.7% on average. Its competing phases and elements may have used any of our builds. Put on one zero, their energies agreed within 0.13 meV per atom in nine of ten, but about one magnetic run in fifty ended in another state."}}, "run_times": {"relaxation_and_ground_state": ["The learned potential PET-MAD, first guess at the structure, which DFT may not use (13 atoms): 18 s on 4 vCPUs (Intel Xeon).", "r²SCAN+rVV10 single point, 2 runs (13 atoms): 14 s (100 k-points, light settings) and 17 s (3×3×3 k-mesh, spin-polarised) on 4 vCPUs (Intel Xeon).", "r²SCAN+rVV10 single point, 2 runs (13 atoms): 7 s (320 k-points) and 10 s (100 k-points, spin-polarised, light settings) on 16 vCPUs (Intel Xeon).", "r²SCAN+rVV10 relaxation (13 atoms, 100 k-points, 7 steps): 11 s on 16 vCPUs (Intel Xeon).", "r²SCAN+rVV10 single point with band energies (13 atoms, 162 k-points, bands at 90 k-points): 13 s on 16 vCPUs (Intel Xeon).", "r²SCAN+rVV10 single point with density of states (13 atoms, 4×4×4 k-mesh, 8×8×8 k-mesh for the density of states): 7 s on 16 vCPUs (Intel Xeon).", "r²SCAN+rVV10+SOC single point with density of states (13 atoms, 4×4×4 k-mesh, 8×8×8 k-mesh for the density of states): 24 s on 16 vCPUs (Intel Xeon).", "Together these used 22 vCPU-minutes."]}}